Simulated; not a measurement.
{"formula": "CoPd", "space_group": "Cmcm", "property": "surface energy and work function", "of": {"face": "(0 2 1)", "termination": "Co, with Pd at 0.88 Å beneath it as cut"}, "method": {"name": "r²SCAN on a slab", "program": "dft", "known_error": "In our r²SCAN tests on four faces of Fe and Ni, work functions were 0.25 to 1.0 eV too low, and Fe's mean surface energy matched measurement; other magnets' are untested."}, "notes": ["The slab was started in the crystal's magnetic order, and no other was tried at the face.", "The surface stress is rough: in our test on one face of a metal, it went from 0.8 to 1.9 N/m with the mesh and the thickness.", "The moments are sizes, for each element's outermost atoms, however deep those lie. Each is within a sphere whose radius is about 0.4 of its atom's shortest bond, so a change in that bond at the face changes the value by that alone.", "The cut breaks 35.6 Co–Pd (2.59 to 2.64 Å), 11.9 Pd–Pd (2.86 Å) and 5.9 Co–Co (2.37 Å) bonds per nm², for the two new faces together.", "The slab is bare and stoichiometric. A learned potential (PET-OMat) chose its cut and starting positions, from which r²SCAN relaxed it. A reconstruction may have been missed, and no other thickness was tried.", "The remaining notes are on the crystal's structure and ground state.", "r²SCAN puts the magnetic metals Cr, Fe and Co too low in energy beside many of their compounds, so one that has been made can seem unstable, most of all where that element is among its competing phases.", "r²SCAN can give a metal moments that are too large, or that the real one lacks, and can choose the wrong order."], "values": {"surface_energy_J_per_m2": 1.88, "work_function_eV": 4.38, "tensile_surface_stress_averaged_over_directions_N_per_m": 1.6, "outer_atoms_move_out_from_slab_middle_A": {"Co": -0.09}, "moment_within_spheres_of_topmost_atoms_μB": {"Co": 2.17, "Pd": 0.31}, "their_moment_within_spheres_in_the_crystal_μB": {"Co": 2.2, "Pd": 0.32}}, "structure": {"cell": {"a": 2.652, "b": 9.784, "c": 4.045}, "sites": [["Co", "4c", 0, 0.0635, 0.25], ["Pd", "4c", 0, 0.3282, 0.25]], "relaxed_in": "r²SCAN", "starting_structure": "a calculated one from the Alexandria database", "slab": {"atoms": 16, "thickness_A": 12.5, "surface_cell": {"a": 2.65, "b": 6.48, "gamma": 101.8}}}, "ground_state": {"method": "r²SCAN", "program": "dft", "energy_above_hull_meV_per_atom": 50, "magnetic_order": "ferromagnetic"}, "run_times": {"this_property": ["The learned potential PET-OMat, first guess at the structure, which DFT may not use (4 atoms): 7 s on 4 vCPUs (Intel Xeon).", "The learned potential PET-OMat, screening and relaxations of candidate slabs, 4 runs (at most 96 atoms): from 21 s (1 face) to 81 s (13 faces) on 16 vCPUs (AMD EPYC), summing to 2.6 min.", "r²SCAN relaxation in a fixed cell, 3 runs (spin-polarised, cell with vacuum): from 17 s (12 atoms, 126 k-points, 4 steps) to 74 s (16 atoms, 84 k-points, 9 steps) on 16 vCPUs (AMD EPYC), summing to 2.2 min.", "r²SCAN single point, 6 runs (spin-polarised): from 17 s (4 atoms, 3,927 k-points) to 2.0 min (16 atoms, 189 k-points, cell with vacuum) on 16 vCPUs (AMD EPYC), summing to 4.5 min.", "Together these used 2.5 vCPU-hours.", "These runs were for 3 cuts of its faces together."]}}